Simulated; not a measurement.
{"formula": "EuCu4As2", "space_group": "R-3m", "property": "relaxed structure and formation energy", "method": {"name": "r²SCAN", "program": "dft", "known_error": "On compounds other than oxides and halides in our tests, it missed measured formation enthalpies by 0.06 eV per atom and volumes by 1.6% on average. Its competing phases and elements may have used any of our builds. Put on one zero, their energies agreed within 0.13 meV per atom in nine of ten, but about one magnetic run in fifty ended in another state."}, "notes": ["A learned potential took the relaxation's first steps, and DFT finished it. No distortion of lower symmetry was looked for, except any that an order of spins or orbitals brings, so the crystal may be unstable against one.", "The hull is built from a list of measured and predicted phases of these elements, in the same method. Most of those were relaxed by a learned potential and then loosely by DFT, which in a few left the potential's cell as it was.", "In our tests the cohesive energies of 22 transition metals missed by 0.4 eV per atom on average, and a compound carries its elements' errors in proportion.", "The states at the Fermi level are averaged over about 0.1 eV.", "A label such as Cu1 counts that element's sites, in the structure's order.", "Our list of phases has no other structure of this formula, so none was compared.", "r²SCAN puts Eu's filled 4f levels too high, which narrows the gap of a compound of divalent Eu or closes it, and its volume can be 5% too small. It also binds trivalent Eu too weakly, by about 0.6 eV for each Eu atom beyond its usual error, in our test against measurement.", "A non-collinear magnetic order, of which none was calculated, may be lower.", "r²SCAN can choose the wrong magnetic order in a metal."], "structure": {"cell": {"a": 4.131, "c": 23.011}, "sites": [["Eu", "3a", 0, 0, 0], ["Cu", "6c", 0, 0, 0.1459], ["Cu", "6c", 0, 0, 0.4402], ["As", "6c", 0, 0, 0.2513]], "relaxed_in": "r²SCAN", "before_relaxation": {"source": "a measured one from the Crystallography Open Database", "space_group": "R-3m", "cell": {"a": 4.183, "c": 23.154}, "sites": [["Eu", "3a", 0, 0, 0], ["Cu", "6c", 0, 0, 0.1435], ["Cu", "6c", 0, 0, 0.4378], ["As", "6c", 0, 0, 0.2493]]}}, "values": {"formation_energy_eV_per_atom": -0.443, "energy_above_hull_meV_per_atom": 24, "cohesive_energy_eV_per_atom": 3.8, "band_gap_eV": 0.0, "states_at_fermi_level_per_eV_per_atom": 0.33, "unenhanced_sommerfeld_coefficient_mJ_per_K2_per_mol_of_atoms": 0.79, "density_g_per_cm3": 8.14, "volume_Å3_per_atom": 16.2, "magnetic_order": "ferromagnetic", "kind_of_order_is_decided_in_this_method": true, "net_moment_μB_per_formula_unit": 6.87, "dimensions_of_bonding": 3, "is_polar": false, "nearest_neighbours_Å": {"Cu–As": 2.43, "Eu–As": 3.04}, "neighbours": {"Eu": "6 As at 3.04 Å and 8 Cu (2 at 3.36 and 6 at 3.43 Å) [EuAs₆ octahedron, angles 86 to 94°]", "Cu1": "4 As (1 at 2.43 and 3 at 2.80 Å), 6 Cu (3 at 2.55 and 3 at 2.57 Å) and 1 Eu at 3.36 Å [CuAs₄ tetrahedron, uneven bonds, angles 95 to 122°; 3 more Cu at 3.02 Å]", "Cu2": "3 As at 2.45 Å, 7 Cu (3 at 2.55, 1 at 2.75 and 3 at 3.02 Å) and 3 Eu at 3.43 Å", "As": "7 Cu (1 at 2.43, 3 at 2.45 and 3 at 2.80 Å) and 3 Eu at 3.04 Å"}, "lowest_mixture_of_other_formulas": [{"formula": "EuCu2As2", "space_group": "P4/nmm", "share_of_atoms": 0.714, "formation_energy_eV_per_atom": -0.652, "structure_is_by_analogy": true}, {"formula": "Cu", "share_of_atoms": 0.286}], "energy_above_that_mixture_meV_per_atom": 24}, "measured": ["Measured at an unlisted temperature: a = 4.183 Å and c = 23.154 Å (Dünner and Mewis, Zeitschrift für anorganische und allgemeine Chemie 625, 625, 1999; COD 1521017). The relaxed volume is 3.1% smaller. In the measured cell, the relaxed fractional coordinates put every atom within 0.06 Å of its measured place.", "Measured: volume 16.71 Å³/atom (diffraction)."], "notes_on_the_results": {"notes": ["Through its 6 As, Eu shares faces with 2 Cu, edges with 6 Eu and 6 Cu, and corners with 24 Cu. Through its 4 As, Cu1 shares a face with 1 Eu, edges with 6 Cu, and corners with 9 Eu and 12 Cu (Cu–As–Cu 76 to 135°). Through its 3 As, Cu2 shares edges with 3 Eu and 3 Cu, and corners with 3 Eu and 12 Cu (Cu–As–Cu 76 to 135°).", "The formation energy is relative to distorted bcc Eu (antiferromagnetic in r²SCAN), fcc Cu and black As (not its usual form).", "The relaxed crystal is itself among the listed phases, one from the Materials Project, and the Materials Project or the COD lists a sample in its space group."]}, "run_times": {"relaxation_and_ground_state": ["r²SCAN single point, 5 runs (spin-polarised): from 8 s (7 atoms, 100 k-points) to 37 s (7 atoms, 864 k-points) on 4 vCPUs (AMD EPYC), summing to 2.0 min.", "r²SCAN single point, 6 runs (spin-polarised): from 16 s (14 atoms, 200 k-points, light settings) to 51 s (28 atoms, 216 k-points) on 16 vCPUs (AMD EPYC), summing to 3.2 min.", "r²SCAN relaxation, 3 runs (spin-polarised): from 10 s (7 atoms, 392 k-points, 5 steps) to 2.4 min (28 atoms, 216 k-points, 6 steps) on 16 vCPUs (AMD EPYC), summing to 2.9 min.", "r²SCAN single point with band energies (7 atoms, 864 k-points, bands at 213 k-points, spin-polarised): 17 s on 16 vCPUs (AMD EPYC).", "Together these used 1.9 vCPU-hours."]}}